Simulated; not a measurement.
{"formula": "Ta8Au", "space_group": "I4/mmm", "property": "relaxed structure and formation energy", "method": {"name": "r²SCAN", "program": "our DFT code", "known_error": "On alloys and other crystals with few anions or none in our tests, it missed measured formation enthalpies by 0.05 eV per atom and volumes by 1.5% on average. Its competing phases and elements may have used one too. Put on one zero, their energies agreed within 0.13 meV per atom in nine of ten, but about one magnetic run in fifty ended in another state."}, "notes": ["A learned potential took the relaxation's first steps, and DFT finished it. No distortion of lower symmetry was looked for, except any that an order of spins or orbitals brings, so the crystal may be unstable against one.", "The values with spin–orbit coupling rest on a further run, with no atom moved. All the others leave it out. In our tests on six compounds, our DFT code and VASP differed by 0.01 eV per atom on average in the coupling's effect on the formation energy.", "The hull is built from a list of measured and predicted phases of these elements, in the same method. Most of those were relaxed by a learned potential and then loosely by DFT, which in a few left the potential's cell as it was.", "In our tests the cohesive energies of 22 transition metals missed by 0.4 eV per atom on average, and a compound carries its elements' errors in proportion.", "The states at the Fermi level are averaged over about 0.1 eV.", "A label such as Ta1 counts that element's sites, in the structure's order.", "The formation energy is relative to bcc Ta and fcc Au.", "Our list of phases has no other structure of this formula, so none was compared."], "values": {"formation_energy_eV_per_atom": -0.062, "energy_above_hull_meV_per_atom": 0, "cohesive_energy_eV_per_atom": 7.51, "band_gap_eV": 0.0, "states_at_fermi_level_per_eV_per_atom": 0.69, "unenhanced_sommerfeld_coefficient_mJ_per_K2_per_mol_of_atoms": 1.62, "density_g_per_cm3": 16.97, "volume_Å3_per_atom": 17.89, "magnetic_order": "none", "formation_energy_with_spin_orbit_eV_per_atom": -0.075, "band_gap_with_spin_orbit_eV": 0.0, "states_at_fermi_level_with_spin_orbit_per_eV_per_atom": 0.69, "dimensions_of_bonding": 3, "is_polar": false, "nearest_neighbours_Å": {"Ta–Ta": 2.82, "Ta–Au": 2.88}, "neighbours": {"Ta1": "12 Ta (6 at 2.82 to 2.85 and 6 at 3.20 to 3.45 Å) and 2 Au at 2.88 Å", "Ta2": "13 Ta at 2.85 to 3.45 Å and 1 Au at 3.21 Å", "Au": "12 Ta (8 at 2.88 and 4 at 3.21 Å)"}, "shortest_distances_of_other_pairs_Å": {"Au–Au": 3.45}, "lowest_mixture_of_other_formulas": [{"formula": "Ta", "space_group": "P-42_1m", "share_of_atoms": 0.722, "formation_energy_eV_per_atom": -0.01, "lies_below_the_elements_reference": true, "structure_is_from": "the Materials Project"}, {"formula": "Ta3Au2", "space_group": "I4/mmm", "share_of_atoms": 0.278, "formation_energy_eV_per_atom": -0.172, "structure_is_by_analogy": true}], "energy_above_that_mixture_meV_per_atom": -7}, "structure": {"cell": {"a": 9.666, "c": 3.445}, "sites": [["Ta", "8h", 0.3315, 0.3315, 0], ["Ta", "8i", 0.3322, 0, 0], ["Au", "2a", 0, 0, 0]], "relaxed_in": "r²SCAN", "before_relaxation": {"source": "a calculated one from the Alexandria database", "space_group": "I4/mmm", "cell": {"a": 9.732, "c": 3.454}, "sites": [["Ta", "8h", 0.3309, 0.3309, 0], ["Ta", "8i", 0.3315, 0, 0], ["Au", "2a", 0, 0, 0]]}}, "notes_on_the_results": {"notes": ["The relaxed crystal is itself among the listed phases, one from Alexandria.", "No lower state came from starting with parallel spins."]}, "run_times": {"relaxation_and_ground_state": ["The learned potential PET-MAD, first guess at the structure, which DFT may not use (9 atoms): 12 s on 4 vCPUs (AMD EPYC).", "Our DFT code, r²SCAN single point, 5 runs (9 atoms): from 7 s (81 k-points, spin-polarised) to 16 s (648 k-points) on 4 vCPUs (AMD EPYC), summing to 52 s.", "Our DFT code, r²SCAN relaxation (9 atoms, 375 k-points, 6 steps): 9 s on 16 vCPUs (AMD EPYC).", "Our DFT code, r²SCAN single point with band energies (9 atoms, 375 k-points, bands at 134 k-points): 7 s on 16 vCPUs (AMD EPYC).", "Our DFT code, r²SCAN single point with density of states (9 atoms, 135 k-points, 1,080-point k-mesh for the density of states): 12 s on 4 vCPUs (AMD EPYC).", "Our DFT code, r²SCAN+SOC single point with density of states (9 atoms, 135 k-points, 1,080-point k-mesh for the density of states): 15 s on 16 vCPUs (AMD EPYC).", "Together these used 13 vCPU-minutes."]}}